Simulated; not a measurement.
{"formula": "Mn5Ga3", "space_group": "Cmmm", "property": "electric field gradients and quadrupole couplings", "method": {"name": "r²SCAN", "program": "dft", "known_error": "In our tests on 74 crystals, none a known magnet or with a U, 83 quadrupole couplings lay typically 10% from the measured ones, but small ones can be far off, and in four salts with nearly degenerate d orbitals Fe's Mössbauer splittings were mostly 1.6 to 3 times too large."}, "notes": ["The gradients are for atoms at rest. Vzz is the tensor's principal value of largest size. A coupling is the size of eQVzz/h, for the isotope's tabulated quadrupole moment Q (Stone, IAEA, INDC(NDS)-0833, 2021). A site's number counts its element's sites in the structure's order.", "The remaining notes are on the crystal's structure and ground state.", "A non-collinear magnetic order, of which none was calculated, may be lower.", "r²SCAN can give a metal moments that are too large, or that the real one lacks, and can choose the wrong order.", "r²SCAN's large moments on Mn made several metals' volumes over 5% too large in our tests."], "caution": "Some of these results are doubtful; see the notes after them.", "values": {"sites": {"Mn1": {"Vzz_1e21_V_per_m2": -2.89, "asymmetry": 0.15, "isotope": "55Mn", "quadrupole_coupling_size_MHz": 23.1, "highest_NQR_line_MHz": 6.89}, "Mn2": {"Vzz_1e21_V_per_m2": 3.6, "asymmetry": 0.7, "isotope": "55Mn", "quadrupole_coupling_size_MHz": 28.7, "highest_NQR_line_MHz": 7.98}, "Mn3": {"Vzz_1e21_V_per_m2": -3.86, "asymmetry": 0.74, "isotope": "55Mn", "quadrupole_coupling_size_MHz": 30.8, "highest_NQR_line_MHz": 8.51}, "Ga1": {"Vzz_1e21_V_per_m2": -4.87, "asymmetry": 0.44, "Vzz_axis": "along a", "isotope": "69Ga", "quadrupole_coupling_size_MHz": 20.2, "highest_NQR_line_MHz": 10.4}, "Ga2": {"Vzz_1e21_V_per_m2": 1.02, "asymmetry": 0.95, "Vzz_axis": "along b", "isotope": "69Ga", "quadrupole_coupling_size_MHz": 4.22, "highest_NQR_line_MHz": 2.41}}}, "structure": {"cell": {"a": 7.321, "b": 7.878, "c": 3.927}, "sites": [["Mn", "2a", 0, 0, 0], ["Mn", "4e", 0.25, 0.25, 0], ["Mn", "4h", 0.2567, 0, 0.5], ["Ga", "2b", 0.5, 0, 0], ["Ga", "4j", 0, 0.2375, 0.5]], "relaxed_in": "r²SCAN", "starting_structure": "a calculated one from the Alexandria database"}, "ground_state": {"method": "r²SCAN", "program": "dft", "energy_above_hull_meV_per_atom": 25, "magnetic_order": "antiferromagnetic"}, "notes_on_the_results": {"notes": ["By Löwdin's projections, Ga1's p orbital along the axis of Vzz holds 1.06 electrons, and the two across it 0.81 each on average; Ga2's p orbital along the axis of Vzz holds 0.91 electrons, and the two across it 0.95 each on average. These counts move charge from anions to cations, so they compare only between sites with like neighbours, and to about 0.03 electron. In our tests such counts followed large changes of a gradient, but not always those of about 10%.", "At Mn1, Mn2 and Mn3, a coarser mesh of k-points may change the gradient by up to a quarter, or by 0.04 × 10²¹ V/m² where it is small.", "The gradients are those of the magnetic state, whose order, uneven filling of the orbitals or slight distortion can give a site a gradient or an asymmetry that the structure's symmetry forbids. Where it makes a site's atoms differ, the largest is given. Vzz runs from −3.86 to +2.92 at Mn3. An NQR line leaves out the hyperfine field of that order, which would split it.", "Where the asymmetry is near 1, Vzz's sign and axis say little.", "The remaining notes are on the crystal's structure and ground state.", "In its magnetic order, a distortion shifts atoms by up to 0.09 Å, which is averaged out in the structure that is given."]}, "run_times": {"this_property": ["r²SCAN single point with electric field gradients, 2 runs (16 atoms, spin-polarised): 46 s (400 k-points) and 74 s (768 k-points) on 16 vCPUs (AMD EPYC).", "r²SCAN single point (16 atoms, 400 k-points, spin-polarised): 63 s on 16 vCPUs (AMD EPYC).", "Together these used 49 vCPU-minutes."]}}